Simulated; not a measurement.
{"reaction": "BH2F → BH2 + F", "what": "Loss of F from fluoroborane as a radical, in the gas", "about": "Each species is calculated as one uncharged molecule in vacuum, in its lowest form found, whatever its form in a real solid, liquid or vapour. Molecules are chosen to fill series, and some have never been made.", "series": ["Loss of F from MH2F as a radical, in the gas", "Loss of X from BH2X as a radical, in the gas", "Loss of F from BFZ2 as a radical, in the gas", "Loss of F from BFₙH₃₋ₙ as a radical, in the gas"], "method": {"program": "The DFT code, in Gaussian basis sets, with all electrons and scalar relativity (X2C).", "structures": "Shapes, conformers and spins were searched with the learned potential OrbMol-v2. The lowest few of each spin were then relaxed in PBE0-D3(BJ), which also gave the harmonic vibrations. That used x2c-TZVPPall on C and H, and the energies' basis on other atoms.", "energies": "Single points on those structures, each with a search for lower electronic states, in x2c-TZVPPall (quadruple zeta from K on) with added diffuse functions, and with no counterpoise correction. Open shells are unrestricted, and so is a singlet where that lowers it. Each species has the spin that is lowest in ωB97M-V, which is the main method. ωB97M(2) is a double hybrid.", "CCSD(T)": "On restricted Hartree–Fock orbitals, in x2c-TZVPPall, plus MP2's change on going to x2c-QZVPPall with added diffuse functions. Hf to Hg instead have cc-pwCVTZ-PP and cc-pwCVQZ-PP, with core potentials. The valence is correlated, with any shells just under it, and the rest is frozen. It isn't extrapolated to a complete basis.", "thermal_terms": "An ideal gas at 1 bar, of rigid rotors with PBE0-D3(BJ)'s unscaled harmonic vibrations. The entropy of modes under about 100 cm⁻¹ is damped by Grimme's formula. Only one conformer counts, so entropies and free energies of floppy molecules are rough. All the methods share these terms, and the spin–orbit shift.", "charges_and_bond_orders": "Intrinsic charges and spin populations come from the DFT code's own form of intrinsic atomic orbitals, and bond orders are Wiberg–Mayer indices in similar orbitals.", "spin_orbit_coupling": "Only degenerate radicals' first-order lowering is counted, from their PBE0 orbitals, or for a free atom from the DFT code's built-in PBE atom."}, "check_against_measurements": "This reaction counts as unchecked, as the check had too few cases like it. On 36 measured main-group bond enthalpies (nearly all to H, halogens or alkyls, and none of them to Ga or In), ωB97M-V is off by a mean of 10 kJ/mol (3.1%), and passes the marks that were set beforehand.", "check_of_the_search": "Of 139 random reactions that were searched again, with 2.5 times the effort and other random starts, 0 of 263 species and 2 of 32 saddles came out over 4 kJ/mol lower. The largest fall in a barrier was 41 kJ/mol (13%). The reaction enthalpies moved by a mean of 0.1 kJ/mol (0.04%). That leaves out 1 whose repeat hadn't ended.", "products_less_reactants": {"enthalpy_at_298_K_kJ_per_mol": {"ωB97M-V": 711.2, "PBE0-D3(BJ)": 691.9, "r²SCAN-D4": 692.3, "ωB97M(2)": 705.6, "CCSD(T)": 704.0}, "agreement": "The 5 values agree on its sign. They span 19 kJ/mol, or 3% of ωB97M-V's.", "its_parts_kJ_per_mol": {"ωB97M-V electronic energy": 727.8, "spin–orbit shift": -1.7, "PBE0-D3(BJ) zero-point energy": -21.3, "heating to 298 K": 6.4}, "PBE0-D3(BJ)_entropy_at_298_K_J_per_mol_K": 130, "ωB97M-V_Gibbs_energy_at_1_bar_kJ_per_mol": {"298 K": 672, "500 K": 645, "700 K": 617}, "D3(BJ)_dispersion's_part_of_PBE0's_value_kJ_per_mol": 0.7}, "the_broken_bond_in_PBE0-D3(BJ)": {"ligand": "F", "distances_Å": {"B–F": 1.317}, "bond_order": 1.07, "relaxed_force_constant_N_per_m": 700, "ligand's_intrinsic_charge_e": -0.33, "ligand's_Bader_charge_e": -0.83, "electronic_energy_to_part_the_unrelaxed_fragments_kJ_per_mol": 709, "their_relaxation_afterwards_kJ_per_mol": {"the rest": -1, "the ligand": 0}}, "ceilings_on_the_rate": {"method": "A rough ceiling, as no path was searched: the equilibrium constant, times the rate at which the two products would rejoin if every collision of hard spheres 5 Å across did so, and at most kT/h. A barrier to rejoining, a change of spin or the need to line up makes the real rate lower, perhaps by powers of ten. It's the forward rate alone, in the high-pressure limit, so a small molecule at a reactor's pressure can be far slower, and a surface far faster. The rates aren't checked against measurements, and an error of 10 kJ/mol changes one 8-fold at 300 °C. The methods share their entropies, whose error can be tenfold too, and isn't in the spread.", "200 °C": {"log10_of_the_rate_per_s": {"ωB97M-V": -61.5, "PBE0-D3(BJ)": -59.4, "r²SCAN-D4": -59.4, "ωB97M(2)": -60.9, "CCSD(T)": -60.7}, "spread_across_methods_in_powers_of_ten": 2.1, "in_ωB97M-V": {"set_by": "the products' parting", "ΔH_kJ_per_mol": 714, "log10_of_the_prefactor_of_exp(−ΔH/RT)_per_s": 17.3}}, "300 °C": {"log10_of_the_rate_per_s": {"ωB97M-V": -47.8, "PBE0-D3(BJ)": -46.0, "r²SCAN-D4": -46.0, "ωB97M(2)": -47.3, "CCSD(T)": -47.1}, "spread_across_methods_in_powers_of_ten": 1.8, "in_ωB97M-V": {"set_by": "the products' parting", "ΔH_kJ_per_mol": 715, "log10_of_the_prefactor_of_exp(−ΔH/RT)_per_s": 17.4}}, "400 °C": {"log10_of_the_rate_per_s": {"ωB97M-V": -38.1, "PBE0-D3(BJ)": -36.6, "r²SCAN-D4": -36.6, "ωB97M(2)": -37.7, "CCSD(T)": -37.6}, "spread_across_methods_in_powers_of_ten": 1.5, "in_ωB97M-V": {"set_by": "the products' parting", "ΔH_kJ_per_mol": 716, "log10_of_the_prefactor_of_exp(−ΔH/RT)_per_s": 17.5}}}, "species": [{"species": "BH2F", "name": "fluoroborane", "formula": "H2BF", "spin": "singlet", "starts_relaxed": {"by the learned potential": 16, "by DFT, until clearly higher": 3}, "in_PBE0-D3(BJ)": {"bonds_to_the_centre": [{"ligand": "H", "count": 2, "distances_Å": {"B–H": 1.197}, "bond_order": 0.97, "relaxed_force_constant_N_per_m": 375, "ligand's_intrinsic_charge_e": -0.01}, {"ligand": "F", "count": 1, "distances_Å": {"B–F": 1.317}, "bond_order": 1.07, "relaxed_force_constant_N_per_m": 700, "ligand's_intrinsic_charge_e": -0.33}], "angles_degrees": {"F–B–H": [118], "H–B–H": [124]}, "centre's_charge_e": {"intrinsic": 0.34, "Bader": 2.1}, "dipole_moment_D": 0.75, "highest_filled_level_eV": -9.34, "orbital_gap_eV": 8.09, "zero_point_energy_kJ_per_mol": 59.1, "entropy_at_298_K_J_per_mol_K": 223, "strongest_harmonic_infrared_bands_[cm⁻¹,km/mol]": [[1015, 52], [1078, 67], [1358, 176], [2573, 71], [2678, 174]], "atoms_Å": "B 0.000 0.000 0.000; H 0.313 -0.759 -0.870; H -0.028 1.190 -0.119; F -0.337 -0.509 1.167"}}, {"species": "BH2", "name": "boron dihydride", "formula": "H2B", "spin": "doublet", "⟨S²⟩_in_ωB97M-V": 0.751, "starts_relaxed": {"by the learned potential": 8, "by DFT, until clearly higher": 3}, "in_PBE0-D3(BJ)": {"bonds_to_the_centre": [{"ligand": "H", "count": 2, "distances_Å": {"B–H": 1.191}, "bond_order": 1.0, "relaxed_force_constant_N_per_m": 385, "ligand's_intrinsic_charge_e": 0.03}], "angles_degrees": {"H–B–H": [129]}, "centre's_charge_e": {"intrinsic": -0.07, "Bader": 1.27}, "centre's_intrinsic_spin_population": 1.02, "dipole_moment_D": 0.5, "highest_filled_level_eV": -6.16, "orbital_gap_eV": 3.82, "zero_point_energy_kJ_per_mol": 37.8, "entropy_at_298_K_J_per_mol_K": 194, "strongest_harmonic_infrared_bands_[cm⁻¹,km/mol]": [[978, 8], [2583, 14], [2755, 93]], "atoms_Å": "B 0.000 0.000 0.000; H -1.164 -0.142 0.206; H 0.718 -0.601 -0.736"}}, {"species": "F", "name": "fluorine atom", "formula": "F", "smiles": "[F]", "spin": "doublet", "⟨S²⟩_in_ωB97M-V": 0.752}], "run_times": ["search over shapes, conformers and spins, with the learned potential OrbMol-v2, 2 runs (3 to 4 atoms): 11 to 12 s each on 4 vCPUs (AMD EPYC).", "PBE0-D3(BJ) relaxations and vibrations, in the DFT code, 3 runs (1 to 4 atoms): 4 to 30 s each on 4 vCPUs (AMD EPYC).", "single points in four functionals, with PBE0's charges and bond orders, in the DFT code, 3 runs (1 to 4 atoms): 3 to 19 s each on 4 vCPUs (AMD EPYC).", "CCSD(T) in a triple-zeta basis, and MP2 in a quadruple-zeta one, in the DFT code, 3 runs (1 to 4 atoms): 4 to 8 s each on 4 vCPUs (AMD EPYC).", "PBE0-D3(BJ) single points of the two unrelaxed fragments, in the DFT code (3 atoms): 7 s on 4 vCPUs (AMD EPYC)."]}